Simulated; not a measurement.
{"formula": "Ca2Pt2Sn", "space_group": "C2/c", "property": "optical response and colour of a metal", "method": {"name": "r²SCAN", "program": "dft", "known_error": "In our tests on 21 metals, its reflectance near 633 nm missed the measured one by 4 percentage points in the median, but by 19 to 28 in copper, TiN and AuAl₂, and in an earlier test by 38 in VN."}, "notes": ["The spectrum is that of independent particles, without local fields or spin–orbit coupling. The free electrons' damping isn't calculated, but taken as 0.1 eV. The transitions between bands are smeared by 0.1 eV, and their lifetimes, which would smooth peaks and dips, are left out.", "A reflectance is a flat surface's at normal incidence, and the colour is that of its mirror reflection in daylight. They and ε are means over polarisations. The film is free-standing and has that mean ε, and the sunlight is AM1.5G. The sphere is far smaller than the wavelength, and a value for a range is a mean over photon energy.", "The lowest plasmon is taken as the first energy at which ε₁ rises through zero with an ε₂ under 2, or under 5 if that zero is sharp. The strongest peak of energy loss can lie far higher. Over 8 eV ε₁ often grazes zero, so the plasmon can be many eV wide, and another zero could have counted. Its energy hasn't been tested against measurement."], "structure": {"cell": {"a": 9.958, "b": 5.662, "c": 8.233, "beta": 103.23}, "sites": [["Ca", "8f", 0.1505, 0.1445, 0.1501], ["Pt", "8f", 0.1337, 0.3645, 0.4986], ["Sn", "4e", 0, 0.6466, 0.25]], "relaxed_in": "r²SCAN", "starting_structure": "a calculated one, made by putting other elements into a structure from the Materials Project or the Crystallography Open Database and relaxing it with the learned potential PET-OMat"}, "values": {"unscreened_plasma_energy_of_free_electrons_eV": 3.53, "least_unscreened_plasma_energy_over_polarisations_eV": 2.61, "polarisation_of_plasmon_and_onset": "in the direction in which the crystal conducts best", "lowest_plasmon_eV": 11.57, "interband_onset_eV": null, "reflectance_percent": {"450 nm": 47, "550 nm": 50, "633 nm": 52, "650 nm": 53}, "permittivity_at_633_nm": {"ε1": -0.05, "ε2": 15}, "interband_ε2": {"0.5 eV": 35, "0.75 eV": 20, "1 eV": 22, "1.25 eV": 17, "1.5 eV": 17, "2 eV": 14, "3 eV": 9.9, "5 eV": 6.9}, "plasmonic_quality_−ε1/ε2_at_633_nm": 0.0, "colour_CIELAB": {"L*": 76, "a*": 0, "b*": 3, "C*": 3}, "sunlight_absorbed_by_an_opaque_piece_percent": 47, "daylight_through_a_10_nm_film_percent": 31, "width_of_hyperbolic_range_eV": 0.0, "absorption_of_a_small_sphere_in_water_um2_per_um3": {"400 to 700 nm": 21, "700 to 1350 nm": 5.6}, "mean_interband_ε2_from_800_to_2500_nm": 21}, "ground_state": {"method": "r²SCAN", "program": "dft", "energy_above_hull_meV_per_atom": 0, "magnetic_order": "none"}, "notes_on_the_results": {"notes": ["The free electrons' plasma energy is 3.53 eV (4.9 at 7° from c, 2.7 along b and 2.6 nearly perpendicular to the bc plane). The plasmon is given for light polarised in the direction in which the crystal conducts best. That polarisation's ε₁ first rises through zero at 3.65 eV, but with an ε₂ of 4.3 that is too damped to count as a plasmon. With such a loss a zero counts only if its width is under a fifth of its energy, and this one's width is 1.09 eV. The lowest zero that is sharp, or has little loss, is the plasmon at 11.57 eV.", "Up to 8 eV, the mean ε₂ of the transitions between bands has a local peak of 8.1 at 4.5 eV. For light polarised in the direction in which the crystal conducts best, the ε₂ of the transitions between bands is already over 1 at 0.3 eV, the lowest energy that is looked at, so no onset is given. A clear window, in which it stays under 1 just above the plasmon, is looked for only where the plasmon lies under 5 eV.", "At 633 nm, by axis, ε is −9.4 + 13i along c, 2.8 + 14i along b and 6.5 + 16i perpendicular to the bc plane. Depending on the polarisation, the reflectance runs from 45 to 63%, a contrast of 18 points.", "The absorption of a small sphere of it in water has no strong, clear peak between 0.5 and 5 eV, but rises to 70 μm² per μm³ by 5 eV. The sphere's plasmon needs ε₁ near −3.5 and a small ε₂.", "From 0.57 eV to 4.88 eV, ε₁ is negative for one polarisation and positive for another, and that is the widest of several such stretches. But to count as hyperbolic it has to be larger in size than ε₂ in both, and no such range is 0.05 eV wide. Within that stretch it comes nearest at 1.21 eV, where ε is −17 + 25i along c and 7.4 + 11i along b."]}, "run_times": {"this_property": ["r²SCAN single point with independent-particle optics (10 atoms, 288 k-points, 175 bands, k·p interpolation between the k-points): 71 s on 16 vCPUs (AMD EPYC)."]}}